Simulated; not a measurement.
{"property": "adsorption energy", "adsorbate": "C4F6", "adsorbate_name": "hexafluorobutadiene", "adsorbate_formula": "C4F6", "surface": "bare RuAl(110)", "series": ["Adsorption of the fluorocarbons on bare RuAl(110), changing the carbon frame", "Adsorption of C4F6 on bare silicides and aluminides, changing the compound"], "definition": "The energy of the slab with one adsorbate, less those of the relaxed clean slab and the free adsorbate, so that a negative one means binding. It has no zero-point, thermal or spin–orbit term.", "method": "Plane-wave PAW DFT, with a dipole correction and Gaussian smearing of 0.2 eV, extrapolated to none. r²SCAN+rVV10 relaxed the slabs at a cutoff of 570 eV with a shifted 2×2 mesh, and their energies are single points with a Γ-centred 3×3 mesh. rev-vdW-DF2 and vdW-DF2 each relaxed the lowest structure and its references again, with no search of its own (so a looser form may be lower in it) and with the slab scaled to its own lattice, at 510 eV (570 for vdW-DF2). The free adsorbate is in a box, at Γ with 0.01 eV of smearing, relaxed from a conformer that the learned potential OrbMol chose. The DFT code's cutoffs are the middle of a smooth edge, and its single points have its search for lower electronic states. The slab's runs have no spin, though r²SCAN+rVV10 would lower the clean one's free energy at this smearing by 0.04 eV by making it magnetic, which is probably an artefact.", "slab": "The slab was cut from the bulk crystal, with 4 atomic layers. The lowest 2 are held at the bulk's places. Its cell has 32 Ru and 32 Al, and one adsorbate on one side, which is 1.00 per nm².", "search": "The learned potential PET-MAD with D3 and another learned potential proposed poses from 240 starts and 64 further moves. DFT took a few steps in 13 trials, and went on to relax 6. The search was for the whole molecule, and didn't look for its reactions, whose products may lie much lower. Starts were put in contact, so a barrier may lie between the gas and a structure here.", "known_errors": "Against 16 measured energies of NH₃ and small organic molecules on Cu, Ag, Au and Pt, r²SCAN+rVV10 failed our check. It missed them by 0.22 eV on average (31% of their mean), always binding too strongly, and changes between like cases by 0.22 eV (42%). The other methods' errors in the energies were 11% in rev-vdW-DF2, 34% in vdW-DF2 and 55% in RPBE (4 cases). None of those adsorbates had F. Against the RPA on its own structures, on Cu, Ru, Mo and TiN, r²SCAN+rVV10 bound molecules more strongly by 0.42 eV on average (44%, in 38 cases), and atoms and radicals by 0.45 eV (12%, in 17). rev-vdW-DF2 did so by 21% and 13%. In 70 random cases, two searches that were at least as thorough as this one differed by over 0.05 eV in five (by up to 1.2 eV, or about 50%), and in a sixth only one of them found a minimum with the molecule whole. So a lower structure is missed in a few per cent or more. In 25 cases, 1.3 to 2 times the area moved the energy by 0.02 eV on average (1%), and 0.19 at most. On ten metallic faces two more held layers moved CO's and O's energies by 0.06 eV on average (2%), and by 0.13 at most.", "doubts": ["Some of these results are doubtful; see the notes after them."], "adsorption_energy_eV": {"r²SCAN+rVV10": -2.75, "rev-vdW-DF2": -2.45, "vdW-DF2": -1.36}, "agreement": "The 3 functionals agree on the sign. They span 1.39 eV, or 51% of r²SCAN+rVV10's value.", "lower_product_from_another_start": {"about": "So in r²SCAN+rVV10 the whole adsorbate is at best metastable. The barrier to this wasn't calculated and may be high, and other products may lie lower.", "binding": "It is split into 3 × F (bonded to the surface's Al and Ru) and C4F3 (bonded to the surface's Al and Ru). Within the adsorbate 3 C–F bonds opened.", "energy_from_the_same_zero_eV": {"r²SCAN+rVV10": -6.18, "rev-vdW-DF2": -5.56, "vdW-DF2": -5.89}}, "log10_of_the_desorption_rate_per_s": {"about": "Only an estimate, which takes the binding energy for the barrier. Its prefactor of 1e16 per second is assumed, and could be off by two or three powers of ten. Each 0.1 eV of error in the energy is about another, and r²SCAN+rVV10 mostly binds too strongly, so the true rate is probably higher, and may lie outside the range. A reaction may come first.", "150 °C": {"r²SCAN+rVV10": -17, "range_over_the_functionals": [-17, 0]}, "300 °C": {"r²SCAN+rVV10": -8, "range_over_the_functionals": [-8, 4]}}, "in_r²SCAN+rVV10": {"geometry": {"about": "A bond here is a distance within 0.4 Å of the sum of two covalent radii, or 0.3 Å with H.", "binding": "4 of its C are each bonded to 1 Ru of the surface.", "bonds_to_the_surface": {"adsorbate C (which had bonds to 1 C and 2 F) to surface Ru": {"ang": [2.08, 2.08], "bond_index_ICOBI": [0.57, 0.57]}, "adsorbate C (which had bonds to 2 C and 1 F) to surface Ru": {"ang": [2.15, 2.15], "bond_index_ICOBI": [0.49, 0.49]}}, "height_of_its_lowest_C_over_the_outermost_Al_and_Ru_ang": 2.17, "its_most_changed_bonds_free_and_adsorbed_ang": {"C–C": [[1.333, 1.444], [1.333, 1.444], [1.437, 1.465]], "C–F": [[1.312, 1.371], [1.312, 1.371], [1.308, 1.356], [1.309, 1.356]]}, "largest_move_in_the_slab_but_for_H_ang": {"Ru": 0.21}, "shortest_distance_to_its_periodic_images_ang": 5.27}, "parts_of_the_energy_eV": {"straining_the_slab": 0.34, "straining_the_adsorbate": 2.61, "between_its_periodic_images_without_the_slab": 0.0, "joining_the_two_in_those_shapes": -5.7}, "rVV10's_term_within_the_whole_eV": -0.59, "bader_charges_e": {"net_on_the_adsorbate's_atoms": -0.95, "at_its_closest_bonds_before_and_after": {"adsorbate C (which had bonds to 1 C and 2 F)": [1.26, 1.05], "adsorbate C (which had bonds to 2 C and 1 F)": [0.72, 0.48], "surface Ru": [-1.84, -1.36]}}, "dipole_of_the_free_adsorbate_debye": 1.0, "work_function_clean_and_covered_eV": [4.82, 5.46], "d_band_centre_of_the_clean_site_from_the_fermi_level_eV": {"Ru": -0.92}, "other_relaxed_structures": [{"binding": "4 of its C are each bonded to 1 Ru of the surface.", "closest_bonds": ["adsorbate C (which had bonds to 1 C and 2 F) to surface Ru, 2.06 Å", "adsorbate C (which had bonds to 1 C and 2 F) to surface Ru, 2.06 Å"], "energy_from_the_same_zero_eV": -2.65}, {"binding": "4 of its C are each bonded to 1 Ru of the surface; 1 of its F is bonded to 1 Al of the surface.", "closest_bonds": ["adsorbate C (which had bonds to 1 C and 2 F) to surface Ru, 2.07 Å", "adsorbate C (which had bonds to 1 C and 2 F) to surface Ru, 2.12 Å"], "energy_from_the_same_zero_eV": -2.52}], "structure": {"about": "In Å, from the slab's nearest atom, with z along the outward normal.", "cell_ang": [[11.907, 0.0, 0.0], [-5.954, 8.42, 0.0], [0.0, 0.0, 27.0]], "adsorbate": ["F 1.46 0.01 2.61", "C 0.39 0.55 1.97", "F 0.32 1.85 2.40", "C -0.81 -0.26 1.98", "F -0.66 -1.50 2.56", "C -2.17 0.27 1.98", "F -2.32 1.51 2.56", "C -3.37 -0.54 1.97", "F -4.44 0.00 2.61", "F -3.29 -1.84 2.40"], "nearest_atoms_of_the_slab": ["Ru 0.00 0.00 0.00", "Ru -2.98 0.01 0.00", "Al 1.46 2.11 -0.23", "Al -4.44 -2.11 -0.23", "Al -1.48 -2.13 -0.26", "Al -1.50 2.14 -0.26", "Ru 2.95 0.02 -0.22", "Ru -5.93 -0.01 -0.21", "Al 1.48 -2.10 -0.21", "Al -4.46 2.10 -0.21", "Ru -0.01 4.25 -0.23", "Ru -2.97 -4.25 -0.23"]}}, "as_the_other_functionals_relaxed_it": {"rev-vdW-DF2": {"lattice_longer_by_percent": 0.5, "bond_from_its_C_to_Ru_ang": 2.1}, "vdW-DF2": {"lattice_longer_by_percent": 2.7, "bond_from_its_C_to_Ru_ang": 2.13}}, "orbital_levels_from_the_vacuum_eV": {"about": "An empty level within 1.2 eV of the vacuum is left out.", "r²SCAN+rVV10": {"free_adsorbate": {"highest_filled": -6.39, "lowest_empty": -1.8}}}, "notes_on_the_results": {"doubts": ["In vdW-DF2 the lower product moved an atom of the slab by 1.6 Å, against 0.2 in r²SCAN+rVV10, and opened 8 bonds in all, against 3, so that value may be for another structure."]}, "runs_below": "They are those on the slab with its adsorbate, and any that ran out of memory. The references' had like inputs, and are left out with their warnings. The first steps were stopped after six on purpose, which the DFT code can call a failure.", "run_times": ["relaxations with a learned potential, and not DFT (74 atoms): 45 s on one shared H100.", "search for poses with the learned potential PET-MAD-S 1.6.0 and D3 (74 atoms): 693 s on 16 vCPUs (Intel Xeon).", "r²SCAN+rVV10 first steps from several poses in the DFT code, 4 runs (74 atoms): 250 to 1,015 s each on 8 vCPUs (AMD EPYC, Intel Xeon).", "r²SCAN+rVV10 relaxation, 5 runs (74 atoms): 68 to 395 s each on 8 vCPUs (AMD EPYC).", "r²SCAN+rVV10 single point, 4 runs (74 atoms): 220 to 568 s each on 8 vCPUs (AMD EPYC).", "rev-vdW-DF2 relaxation, 2 runs (74 atoms): 95 to 179 s each on 8 vCPUs (AMD EPYC, Intel Xeon).", "rev-vdW-DF2 single point, 2 runs (74 atoms): 60 to 64 s each on 8 vCPUs (AMD EPYC).", "vdW-DF2 relaxation, 2 runs (74 atoms): 80 to 1,052 s each on 8 vCPUs (AMD EPYC, Intel Xeon).", "vdW-DF2 single point, 2 runs (74 atoms): 59 to 336 s each on 8 vCPUs (AMD EPYC, Intel Xeon)."]}